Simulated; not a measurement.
{"formula": "Hf2TaB6", "space_group": "P6/mmm", "property": "optical response and colour of a metal", "method": {"name": "r²SCAN", "program": "dft", "known_error": "In our tests on 21 metals, its reflectance near 633 nm missed the measured one by 4 percentage points in the median, but by 19 to 28 in copper, TiN and AuAl₂, and in an earlier test by 38 in VN."}, "notes": ["The spectrum is that of independent particles, without local fields or spin–orbit coupling. The free electrons' damping isn't calculated, but taken as 0.1 eV. The transitions between bands are smeared by 0.1 eV, and their lifetimes, which would smooth peaks and dips, are left out.", "A reflectance is a flat surface's at normal incidence, and the colour is that of its mirror reflection in daylight. They and ε are means over polarisations. The film is free-standing and has that mean ε, and the sunlight is AM1.5G. The sphere is far smaller than the wavelength, and a value for a range is a mean over photon energy.", "The lowest plasmon is taken as the first energy at which ε₁ rises through zero with an ε₂ under 2, or under 5 if that zero is sharp. The strongest peak of energy loss can lie far higher. Over 8 eV ε₁ often grazes zero, so the plasmon can be many eV wide, and another zero could have counted. Its energy hasn't been tested against measurement."], "values": {"unscreened_plasma_energy_of_free_electrons_eV": 6.99, "polarisation_of_plasmon_and_onset": "none, as they are those of the mean ε", "lowest_plasmon_eV": 22.65, "interband_onset_eV": null, "reflectance_percent": {"450 nm": 46, "550 nm": 47, "633 nm": 49, "650 nm": 51}, "permittivity_at_633_nm": {"ε1": -1.3, "ε2": 13}, "interband_ε2": {"0.5 eV": 24, "0.75 eV": 27, "1 eV": 21, "1.25 eV": 17, "1.5 eV": 16, "2 eV": 12, "3 eV": 14, "5 eV": 9.8}, "plasmonic_quality_−ε1/ε2_at_633_nm": 0.1, "colour_CIELAB": {"L*": 74, "a*": 1, "b*": 1, "C*": 2}, "sunlight_absorbed_by_an_opaque_piece_percent": 38, "daylight_through_a_10_nm_film_percent": 31, "width_of_hyperbolic_range_eV": 0.0, "absorption_of_a_small_sphere_in_water_um2_per_um3": {"400 to 700 nm": 17, "700 to 1350 nm": 6.0}, "mean_interband_ε2_from_800_to_2500_nm": 21}, "structure": {"cell": {"a": 5.401, "c": 3.416}, "sites": [["Hf", "2c", "1/3", "2/3", 0], ["Ta", "1a", 0, 0, 0], ["B", "6k", 0.3315, 0, 0.5]], "relaxed_in": "r²SCAN", "starting_structure": "a calculated one from the Alexandria database"}, "ground_state": {"method": "r²SCAN", "program": "dft", "energy_above_hull_meV_per_atom": 15, "magnetic_order": "none"}, "notes_on_the_results": {"notes": ["The mean ε₁ first rises through zero at 2.04 eV, but with an ε₂ of 13 that is too damped to count as a plasmon. The lowest zero that is sharp, or has little loss, is the plasmon at 22.65 eV.", "The mean ε₂ of the transitions between bands is already over 1 at 0.3 eV, the lowest energy that is looked at, so no onset is given. A clear window, in which it stays under 1 just above the plasmon, is looked for only where the plasmon lies under 5 eV.", "At 633 nm, by axis, ε is −2.3 + 12i across c and 0.76 + 15i along c. Depending on the polarisation, it reflects 50% across c and 48% along c, a contrast of 2 points.", "The absorption of a small sphere of it in water has no strong, clear peak between 0.5 and 5 eV, but rises to 46 μm² per μm³ by 5 eV. The sphere's plasmon needs ε₁ near −3.5 and a small ε₂.", "From 5.88 eV to 7.16 eV, ε₁ is negative for one polarisation and positive for another, and that is the widest of several such stretches. But to count as hyperbolic it has to be larger in size than ε₂ in both, and no such range is 0.05 eV wide. Within that stretch it comes nearest at 6.16 eV, where ε is 1.0 + 8.6i across c and −0.62 + 8.4i along c."]}, "run_times": {"this_property": ["r²SCAN single point with independent-particle optics (9 atoms, 832 k-points, 46 empty bands): 15 min on 4 vCPUs (AMD EPYC)."]}}